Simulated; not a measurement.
{"formula": "SrSi7N10", "space_group": "Pc", "property": "point defect", "of": {"defect": "N on Si's site", "site": ["Si", "2a", 0.6548, 0.3805, 0.2811]}, "method": {"name": "DD-RSH-CAM supercell at one k-point, with the atoms held where r²SCAN left them after a search in PBEsol, and corrected for its size", "program": "VASP 6.6.1, with our DFT code for the band gap and the permittivities, and pydefect 0.10.1 for the correction"}, "notes": ["Only the nearest neighbours are listed, so longer bonds may be left out.", "The remaining notes are on the crystal's structure and ground state.", "The gap in r²SCAN is typically 20 to 30% too narrow, by our tests."], "caution": "Some of these results are doubtful; see the notes after them.", "structure": {"cell": {"a": 6.835, "b": 6.729, "c": 9.61, "beta": 106.11}, "sites": [["Sr", "2a", 0.005, 0.0507, 0.0054], ["Si", "2a", 0.1015, 0.3761, 0.3556], ["Si", "2a", 0.2852, 0.3654, 0.6721], ["Si", "2a", 0.4121, 0.0258, 0.3372], ["Si", "2a", 0.467, 0.3708, 0.9773], ["Si", "2a", 0.5972, 0.0267, 0.649], ["Si", "2a", 0.6548, 0.3805, 0.2811], ["Si", "2a", 0.8419, 0.395, 0.5913], ["N", "2a", 0.0635, 0.3821, 0.532], ["N", "2a", 0.2037, 0.156, 0.3335], ["N", "2a", 0.2471, 0.416, 0.8405], ["N", "2a", 0.3827, 0.1317, 0.6879], ["N", "2a", 0.4524, 0.4619, 0.1411], ["N", "2a", 0.5043, 0.1175, 0.9931], ["N", "2a", 0.6319, 0.1298, 0.3006], ["N", "2a", 0.6644, 0.4986, 0.4406], ["N", "2a", 0.7952, 0.1659, 0.6437], ["N", "2a", 0.872, 0.422, 0.2263]], "relaxed_in": "r²SCAN", "starting_structure": "a calculated one from the Materials Project"}, "values": {"host_band_gap_eV": 6.33, "stable_charges": [1, 0, -1, -2, -3], "further_charges_may_be_stable": true, "transition_levels": [{"charges": "+1/0", "above_valence_band_eV": 1.86, "below_conduction_band_eV": 4.48}, {"charges": "0/-1", "above_valence_band_eV": 3.3, "below_conduction_band_eV": 3.03}, {"charges": "-1/-2", "above_valence_band_eV": 4.17, "below_conduction_band_eV": 2.16}, {"charges": "-2/-3", "above_valence_band_eV": 4.45, "below_conduction_band_eV": 1.88}]}, "ground_state": {"method": "r²SCAN", "program": "our DFT code", "energy_above_hull_meV_per_atom": 16, "magnetic_order": "none"}, "notes_on_the_results": {"notes": ["Charges from +1 to −3 were calculated, in a supercell of 72 atoms whose images lie 9.6 Å apart. There, at one mean-value k-point, away from Γ, VASP relaxed 22 defect structures with PBEsol, and then, with r²SCAN, the best at each charge that the defect held. A relaxation stops, often at its first step in the second functional, once it is predicted to gain under 4 meV more in the first or 8 meV in the second, and that gain is counted. One that runs out of steps may have up to 50 meV left. The size correction (after Kumagai and Oba) uses a static permittivity of 9 to 25 by axis. Of three sites it is on the one that is lowest at a charge of +1, by 0.29 and 0.48 eV in PBEsol. Its other charges were started only there, and on another site its levels may differ. Of the seven sites that Si has, only three were calculated.", "VASP then ran DD-RSH-CAM on five of the defect's structures and on the perfect cell, with the atoms held. Those are the states that were stable in r²SCAN or might become so, and the hybrid hasn't tested any other charge. The valence-band top is the perfect cell's highest level, moved by r²SCAN's step from its k-point to the true top, and the gap of 6.3 eV is DD-RSH-CAM's by our DFT code. DD-RSH-CAM's share of exact exchange falls from 100% at short range to 25% at long range, which is the inverse of the crystal's electronic permittivity, and is half way between at 0.3 Å.", "As the Fermi level rises through the gap, the defect's charge seems to go from +1 to 0, then −1, then −2, then −3. (+1/0) lies 1.86 eV above the valence-band top and 4.48 eV below the conduction-band bottom. (0/−1) lies 3.30 eV above the valence-band top and 3.03 eV below the conduction-band bottom. (−1/−2) lies 4.17 eV above the valence-band top and 2.16 eV below the conduction-band bottom. (−2/−3) lies 4.45 eV above the valence-band top and 1.88 eV below the conduction-band bottom.", "Counting from the valence-band top, the study from r²SCAN's energies, in HSE06's gap of 5.3 eV, has (+1/0) at 1.32 eV; (0/−1) at 2.64 eV; (−1/−2) at 3.17 eV; (−2/−3) at 3.76 eV. That puts (+1/0) 4.00 eV, (0/−1) 2.69 eV, (−1/−2) 2.16 eV and (−2/−3) 1.56 eV below HSE06's conduction-band bottom.", "At a charge of +1, it has 4 N at 1.49 to 1.53 Å, where Si had 4 N at 1.72 Å. At a charge of 0, with one unpaired electron and 66% of the atoms' spin on one N, it has 3 N at 1.38 to 1.42 Å, where Si had 4 N at 1.72 Å (of which 1 N is now 2.54 Å away), and lies 0.5 Å off the site. At a charge of −1, it has 3 N at 1.42 to 1.52 Å, where Si had 4 N at 1.72 Å (of which 1 N is now 2.60 Å away), and lies 0.3 Å off the site, and one N atom has moved 0.7 Å away from the defect's site. At a charge of −2, with one unpaired electron and 86% of the atoms' spin on two N, it has 2 N at 1.36 to 1.44 Å, where Si had 4 N at 1.72 Å (of which 2 N are now 2.63 to 3.39 Å away), and lies 1.4 Å off the site. At a charge of −3, it has 2 N at 1.45 Å and 1 Si at 1.71 Å, where Si had 4 N at 1.72 Å (of which 2 N are now 2.80 to 3.56 Å away), and lies 1.6 Å off the site.", "At a charge of −2, DD-RSH-CAM leaves a force of 1.2 eV/Å, net of any in the perfect cell, on an atom, so that state might gain up to some tenths of an eV by relaxing.", "The study in r²SCAN has these doubts, which the hybrid hasn't tested. A separate search, for the crystal's doping limits, found this defect lower, with a formation energy at the valence-band top of 10.33 eV at a charge of −1, 13.55 eV at −2, 16.35 eV at −3, 19.71 eV at −4, 24.58 eV at −5 and 36.34 eV at −7, though perhaps on another site. So a stable charge or a level may be missing or wrong here."], "on_the_method": {"known_error": "This sort of defect wasn't checked systematically, but donors' levels deeper than 0.1 eV were 0.4 eV from measured ones on average, and anion vacancies' 0.2 eV."}}, "run_times": {"this_property": ["Our DFT code, r²SCAN DFPT permittivity and Born charges with their ground state (36 atoms, 24 k-points, further k-points of its own for the field's response): 27 s on 16 vCPUs (AMD EPYC).", "Our DFT code, RPA@r²SCAN dielectric matrix at one q-point with its ground state (36 atoms, 2 k-points, 1,771 empty bands, 150 eV screening cutoff): 76 s on 16 vCPUs (AMD EPYC).", "Our DFT code, DD-RSH-CAM single point (36 atoms, 12 k-points): 1.8 min on 16 vCPUs (AMD EPYC).", "Our DFT code, DD-RSH-CAM's screened stand-in single point with band energies (36 atoms, 12 k-points, bands at 1 k-point): 2.3 min on 16 vCPUs (AMD EPYC).", "Our DFT code, r²SCAN single point (36 atoms, 24 k-points): 22 s on 4 vCPUs (AMD EPYC).", "Our DFT code, HSE06 single point with band energies (36 atoms, 12 k-points, bands at 1 k-point): 1.8 min on 16 vCPUs (AMD EPYC).", "Our DFT code, r²SCAN single point with band energies (36 atoms, 48 k-points, bands at 4 k-points): 13 s on 16 vCPUs (AMD EPYC).", "Our DFT code, r²SCAN DFPT Γ-point phonons, permittivity and Born charges with their ground state (36 atoms, 24 k-points, further k-points of its own for the field's response): 1.7 min on 16 vCPUs (AMD EPYC).", "pydefect, finite-size charge corrections, 27 runs: 2 to 3 s each on 4 vCPUs (AMD EPYC), summing to 69 s.", "Its runs, timed or not, include those on the perfect crystal, and the semilocal search for the defect's structures."]}}